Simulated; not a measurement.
{"series": "H replaced by X (2.2 per nm², or 1/2 for each (1×1) cell of the unreconstructed face), on Ge(110), with one H on each top Ge atom", "what_changes": "the halogen X", "about": "These values are gathered from the members' own records, and the series may have further members that aren't given here. A pair of members is compared in the methods that have both. The methods disagree on it if two put it in opposite orders, each by more than any stated margin, and it's otherwise too close to tell if one is within that margin. Signs are counted likewise. A percentage is null where the mean size is within the margin. Agreement between methods doesn't show that they're right.", "quantities": [{"quantity": "the mean energy of H(surface) + HX(g) → X(surface) + H₂(g), in eV", "methods_and_checks": ["r²SCAN+rVV10, on the lowest structures that a search on learned potentials and DFT's relaxations found. A mean or a change counts from the starting surface. RPBE, rev-vdW-DF2 and HSE06 are single points on the r²SCAN+rVV10 structures and lattice, and of those only rev-vdW-DF2 has dispersion. The cell keeps the untreated lattice, so a modified layer can be strained. Energies have no zero-point, thermal or spin–orbit terms, and none is a barrier. Against measurements, r²SCAN+rVV10 overbound atoms on metals by a mean 12% of their bonds (28% for halogens), where RPBE erred by 5%, and its shifts of levels were off by 38%. Both missed our marks. No binding energy was checked on a semiconductor."], "members": [{"member": "F", "note": "The added atoms lie on the surface, and break none of its back bonds.", "r²SCAN+rVV10": -0.43, "RPBE": -0.34, "rev-vdW-DF2": -0.45, "HSE06": -0.22}, {"member": "Cl", "note": "The added atoms lie on the surface, and break none of its back bonds.", "r²SCAN+rVV10": -0.73, "RPBE": -0.47, "rev-vdW-DF2": -0.75, "HSE06": -0.5}, {"member": "Br", "note": "The added atoms lie on the surface, and break none of its back bonds.", "r²SCAN+rVV10": -0.9, "RPBE": -0.61, "rev-vdW-DF2": -0.92, "HSE06": -0.66}, {"member": "I", "note": "The added atoms lie on the surface, and break none of its back bonds.", "r²SCAN+rVV10": -1.0, "RPBE": -0.65, "rev-vdW-DF2": -1.01, "HSE06": -0.73}], "agreement": {"margin": 0.03, "all methods": {"on_each_member's_sign": {"agree": 4, "disagree": 0}, "on_each_pair's_order": {"agree": 6, "disagree": 0}}, "RPBE against r²SCAN+rVV10": {"on_each_member's_sign": {"agree": 4, "disagree": 0}, "on_each_pair's_order": {"agree": 6, "disagree": 0}, "mean_difference": 0.247, "mean_absolute_difference_as_percent_of_the_mean_size": 32.4, "mean_absolute_difference_in_changes_between_members_as_percent_of_their_mean_size": 43.1}, "rev-vdW-DF2 against r²SCAN+rVV10": {"on_each_member's_sign": {"agree": 4, "disagree": 0}, "on_each_pair's_order": {"agree": 6, "disagree": 0}, "mean_difference": -0.0175, "mean_absolute_difference_as_percent_of_the_mean_size": 2.3, "mean_absolute_difference_in_changes_between_members_as_percent_of_their_mean_size": 1.6}, "HSE06 against r²SCAN+rVV10": {"on_each_member's_sign": {"agree": 4, "disagree": 0}, "on_each_pair's_order": {"agree": 6, "disagree": 0}, "mean_difference": 0.237, "mean_absolute_difference_as_percent_of_the_mean_size": 31.0, "mean_absolute_difference_in_changes_between_members_as_percent_of_their_mean_size": 10.1}}}, {"quantity": "the rise of the vacuum level over the slab's inside, in eV", "methods_and_checks": ["r²SCAN+rVV10, on the lowest structures that a search on learned potentials and DFT's relaxations found. A mean or a change counts from the starting surface. RPBE, rev-vdW-DF2 and HSE06 are single points on the r²SCAN+rVV10 structures and lattice, and of those only rev-vdW-DF2 has dispersion. The cell keeps the untreated lattice, so a modified layer can be strained. Energies have no zero-point, thermal or spin–orbit terms, and none is a barrier. Against measurements, r²SCAN+rVV10 overbound atoms on metals by a mean 12% of their bonds (28% for halogens), where RPBE erred by 5%, and its shifts of levels were off by 38%. Both missed our marks. No binding energy was checked on a semiconductor."], "members": [{"member": "F", "r²SCAN+rVV10": 0.64, "RPBE": 0.61, "rev-vdW-DF2": 0.62, "HSE06": 0.67}, {"member": "Cl", "r²SCAN+rVV10": 0.67, "RPBE": 0.64, "rev-vdW-DF2": 0.65, "HSE06": 0.7}, {"member": "Br", "r²SCAN+rVV10": 0.65, "RPBE": 0.61, "rev-vdW-DF2": 0.62, "HSE06": 0.67}, {"member": "I", "r²SCAN+rVV10": 0.58, "RPBE": 0.55, "rev-vdW-DF2": 0.54, "HSE06": 0.61}], "agreement": {"margin": 0.03, "all methods": {"on_each_member's_sign": {"agree": 4, "disagree": 0}, "on_each_pair's_order": {"agree": 3, "disagree": 0, "too_close_to_tell": 3}}, "RPBE against r²SCAN+rVV10": {"on_each_member's_sign": {"agree": 4, "disagree": 0}, "on_each_pair's_order": {"agree": 3, "disagree": 0, "too_close_to_tell": 3}, "mean_difference": -0.0325, "mean_absolute_difference_as_percent_of_the_mean_size": 5.1, "mean_absolute_difference_in_changes_between_members_as_percent_of_their_mean_size": 10.7}, "rev-vdW-DF2 against r²SCAN+rVV10": {"on_each_member's_sign": {"agree": 4, "disagree": 0}, "on_each_pair's_order": {"agree": 3, "disagree": 0, "too_close_to_tell": 3}, "mean_difference": -0.0275, "mean_absolute_difference_as_percent_of_the_mean_size": 4.3, "mean_absolute_difference_in_changes_between_members_as_percent_of_their_mean_size": 25.0}, "HSE06 against r²SCAN+rVV10": {"on_each_member's_sign": {"agree": 4, "disagree": 0}, "on_each_pair's_order": {"agree": 3, "disagree": 0, "too_close_to_tell": 3}, "mean_difference": 0.0275, "mean_absolute_difference_as_percent_of_the_mean_size": 4.3, "mean_absolute_difference_in_changes_between_members_as_percent_of_their_mean_size": 10.7}}}, {"quantity": "the energy to take off GeX(g), in eV", "methods_and_checks": ["r²SCAN+rVV10. Each value is one local removal from the lowest structure that a search found, with ligands from within 5 Å. What stays behind was only relaxed, so a value is an upper bound, and can jump by several eV between members with the atom that was within reach and how well its hole heals. All the methods share those structures, so their agreement doesn't make such a jump a trend in etching. None has been checked against a measurement. RPBE, rev-vdW-DF2 and HSE06 are single points on the r²SCAN+rVV10 structures and lattice, and of those only rev-vdW-DF2 has dispersion. The cell keeps the untreated lattice, so a modified layer can be strained. Energies have no zero-point, thermal or spin–orbit terms, and none is a barrier."], "members": [{"member": "F", "note": "Bonds cut: 3 Ge–Ge, 1 Ge–H and 1 Ge–F. It had none of its 1 ligand, and took 1 from other atoms.", "r²SCAN+rVV10": 4.47, "RPBE": 3.23, "rev-vdW-DF2": 3.79, "HSE06": 4.14}, {"member": "Cl", "note": "Bonds cut: 3 Ge–Ge, 1 Ge–H and 1 Ge–Cl. It had none of its 1 ligand, and took 1 from other atoms.", "r²SCAN+rVV10": 4.54, "RPBE": 3.06, "rev-vdW-DF2": 3.85, "HSE06": 4.11}, {"member": "Br", "note": "Bonds cut: 3 Ge–Ge, 1 Ge–H and 1 Ge–Br. It had none of its 1 ligand, and took 1 from other atoms.", "r²SCAN+rVV10": 4.56, "RPBE": 3.09, "rev-vdW-DF2": 3.9, "HSE06": 4.12}, {"member": "I", "note": "Bonds cut: 3 Ge–Ge. It had 1 of its 1 ligand already. Its own record lists a doubt.", "r²SCAN+rVV10": 4.62, "RPBE": 2.99, "rev-vdW-DF2": 3.85, "HSE06": 4.23}], "agreement": {"margin": 0.03, "all methods": {"on_each_member's_sign": {"agree": 4, "disagree": 0}, "on_each_pair's_order": {"agree": 0, "disagree": 5, "too_close_to_tell": 1}}, "RPBE against r²SCAN+rVV10": {"on_each_member's_sign": {"agree": 4, "disagree": 0}, "on_each_pair's_order": {"agree": 0, "disagree": 5, "too_close_to_tell": 1}, "mean_difference": -1.45, "mean_absolute_difference_as_percent_of_the_mean_size": 32.0, "mean_absolute_difference_in_changes_between_members_as_percent_of_their_mean_size": 251.1}, "rev-vdW-DF2 against r²SCAN+rVV10": {"on_each_member's_sign": {"agree": 4, "disagree": 0}, "on_each_pair's_order": {"agree": 3, "disagree": 1, "too_close_to_tell": 2}, "mean_difference": -0.7, "mean_absolute_difference_as_percent_of_the_mean_size": 15.4, "mean_absolute_difference_in_changes_between_members_as_percent_of_their_mean_size": 72.3}, "HSE06 against r²SCAN+rVV10": {"on_each_member's_sign": {"agree": 4, "disagree": 0}, "on_each_pair's_order": {"agree": 3, "disagree": 0, "too_close_to_tell": 3}, "mean_difference": -0.397, "mean_absolute_difference_as_percent_of_the_mean_size": 8.7, "mean_absolute_difference_in_changes_between_members_as_percent_of_their_mean_size": 78.7}}}, {"quantity": "the energy to take off GeX₂(g), in eV", "methods_and_checks": ["r²SCAN+rVV10. Each value is one local removal from the lowest structure that a search found, with ligands from within 5 Å. What stays behind was only relaxed, so a value is an upper bound, and can jump by several eV between members with the atom that was within reach and how well its hole heals. All the methods share those structures, so their agreement doesn't make such a jump a trend in etching. None has been checked against a measurement. RPBE, rev-vdW-DF2 and HSE06 are single points on the r²SCAN+rVV10 structures and lattice, and of those only rev-vdW-DF2 has dispersion. The cell keeps the untreated lattice, so a modified layer can be strained. Energies have no zero-point, thermal or spin–orbit terms, and none is a barrier."], "members": [{"member": "F", "note": "Bonds cut: 3 Ge–Ge, 1 Ge–H and 2 Ge–F. It had none of its 2 ligands, and took 2 from other atoms. Its own record lists a doubt.", "r²SCAN+rVV10": 3.58, "RPBE": 2.13, "rev-vdW-DF2": 2.63, "HSE06": 3.24}, {"member": "Cl", "note": "Bonds cut: 3 Ge–Ge, 1 Ge–H and 2 Ge–Cl. It had none of its 2 ligands, and took 2 from other atoms. Its own record lists a doubt.", "r²SCAN+rVV10": 4.1, "RPBE": 2.22, "rev-vdW-DF2": 3.1, "HSE06": 3.58}, {"member": "Br", "note": "Bonds cut: 3 Ge–Ge, 1 Ge–H and 2 Ge–Br. It had none of its 2 ligands, and took 2 from other atoms. Its own record lists a doubt.", "r²SCAN+rVV10": 4.21, "RPBE": 2.28, "rev-vdW-DF2": 3.23, "HSE06": 3.65}, {"member": "I", "note": "Bonds cut: 3 Ge–Ge, 1 Ge–H and 2 Ge–I. It had none of its 2 ligands, and took 2 from other atoms. Its own record lists a doubt.", "r²SCAN+rVV10": 4.44, "RPBE": 2.37, "rev-vdW-DF2": 3.45, "HSE06": 3.82}], "agreement": {"margin": 0.03, "all methods": {"on_each_member's_sign": {"agree": 4, "disagree": 0}, "on_each_pair's_order": {"agree": 6, "disagree": 0}}, "RPBE against r²SCAN+rVV10": {"on_each_member's_sign": {"agree": 4, "disagree": 0}, "on_each_pair's_order": {"agree": 6, "disagree": 0}, "mean_difference": -1.83, "mean_absolute_difference_as_percent_of_the_mean_size": 44.9, "mean_absolute_difference_in_changes_between_members_as_percent_of_their_mean_size": 71.0}, "rev-vdW-DF2 against r²SCAN+rVV10": {"on_each_member's_sign": {"agree": 4, "disagree": 0}, "on_each_pair's_order": {"agree": 6, "disagree": 0}, "mean_difference": -0.98, "mean_absolute_difference_as_percent_of_the_mean_size": 24.0, "mean_absolute_difference_in_changes_between_members_as_percent_of_their_mean_size": 5.9}, "HSE06 against r²SCAN+rVV10": {"on_each_member's_sign": {"agree": 4, "disagree": 0}, "on_each_pair's_order": {"agree": 6, "disagree": 0}, "mean_difference": -0.51, "mean_absolute_difference_as_percent_of_the_mean_size": 12.5, "mean_absolute_difference_in_changes_between_members_as_percent_of_their_mean_size": 32.7}}}]}